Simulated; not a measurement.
{"formula": "Sc5Si3", "space_group": "P6_3/mcm", "property": "dilute substitutional solute", "of": {"solute": "Ag"}, "method": {"name": "r²SCAN supercell, relaxed in a fixed cell and corrected for its strain", "program": "dft", "known_error": "In pure non-magnetic metals, plain r²SCAN missed 22 measured heats of solution by 0.13 eV on average and up to 0.5, 32 changes of volume by 0.6 Å³ and up to 3.8, with transition metals' the worst, and 18 bindings with a vacancy by 0.07 eV and up to 0.2, and all three heats at saturation were 0.3 to 0.7 eV too high; no compound was checked."}, "notes": ["One atom of Ag took the place of one of Si or Sc in a supercell of 48 atoms that repeats every 9.8 Å, and the atoms were relaxed in the fixed cell. Each of three unlike sites was calculated.", "An element's sites are numbered in the order in which the structure lists them."], "caution": "The crystal's structure or ground state is in some doubt; see the notes after the results.", "values": {"replaces": "Si", "heat_of_solution_from_its_element_eV": -0.08, "chemical_potential_of_the_replaced_atom_for_that_heat_from_its_element_eV": -2.16, "heat_of_solution_at_saturation_eV": 0.49, "change_of_volume_Å3_per_solute_atom": 5.9, "strongest_binding_with_a_neighbouring_vacancy_that_is_not_rare_at_that_chemical_potential_eV": -0.02, "that_vacancy_is_of": "Si"}, "structure": {"cell": {"a": 7.889, "c": 5.833}, "sites": [["Sc", "4d", "1/3", "2/3", 0], ["Sc", "6g", 0.2421, 0, 0.25], ["Si", "6g", 0.6058, 0, 0.25]], "relaxed_in": "r²SCAN", "starting_structure": "a calculated one from the Materials Project"}, "ground_state": {"method": "r²SCAN", "program": "dft", "energy_above_hull_meV_per_atom": 0, "magnetic_order": "none"}, "notes_on_the_results": {"notes": ["Its heat of solution on Si is −0.08 eV, counted from fcc Ag (space group Fm-3m), so dissolving it gives off heat. That is for the growth of the host that favours the solute most, with a chemical potential, counted from the element at 0 K, of −2.16 eV for Si, in equilibrium with elemental Sc. The heat would be 1.15 eV on Sc2 and 1.16 eV on Sc1, in the growth that favours each. So those differences needn't be site preferences. The Ag prefers the site of Si to that of Sc2 by 1.85 eV where the host is grown poorest in Si, and the site of Si to that of Sc2 by 0.17 eV where it is poorest in Sc. At saturation the heat on Si is 0.49 eV, with chemical potentials, counted from the elements at 0 K, of −0.48 eV for Ag and −2.07 eV for Si, in equilibrium with solid Sc₂Ag from Alexandria and solid ScAg from the Materials Project. That heat depends on how stable solid Sc₂Ag really is, for which only a predicted structure was used. The higher the heat at saturation, the less dissolves.", "With the Ag on Si, relaxing moves the nearest atoms: 9 Sc by 0.06 Å outwards on average. The Ag ends 0.11 Å off the site, and as nearest neighbours has 9 Sc at 2.83 to 3.26 Å and 2 Si at 3.08 to 3.31 Å. By the cell's stress and the host's bulk modulus, each atom of Ag would swell the crystal by 5.9 Å³, or 30% of a mean atom's volume. The Ag has next to no moment.", "On Sc2 the Ag would change the volume by −3.6 Å³, and has 5 Si at 2.67 to 3.54 Å and 8 Sc at 3.24 to 3.37 Å. On Sc1 it would change the volume by −3.1 Å³, and has 8 Sc at 2.85 to 3.32 Å and 6 Si at 2.86 Å.", "Its binding energy with a vacancy of Si at 3.36 Å is −0.02 eV, which is too little to tell from none. There the Ag, which is on Si, moves 0.12 Å towards the empty site. With other neighbours it is 0.33 eV for Sc1 at 2.83 Å, 0.27 eV for Sc2 at 2.72 Å, 0.26 eV for Sc2 at 2.87 Å and 0.21 eV for Sc2 at 3.15 Å. Each is counted from the solute and the vacancy in cells of their own, with every cell corrected for its strain. A lone vacancy takes 1.02 eV on Si, 2.69 eV on Sc1 and 3.27 eV on Sc2, in the growth for which the heat of solution is given. A kind that takes over 0.3 eV more than the cheapest is rare, and its binding doesn't count. The binding of −0.02 eV is counted from cells with net moments of 3.2 μB for the pair, 1.8 for the lone vacancy and 0.0 for the lone Ag, which the real crystal may lack.", "No site between the atoms was calculated. Each cell was relaxed again after the Ag, or a lone vacancy's neighbour, had been pushed 0.3 Å off its place, so that no symmetry could hold it. That gained no more than 0.02 eV. A lower form may still have been missed. Zero-point motion and the entropy of vibrations are left out.", "The remaining notes are on the crystal's structure and ground state.", "Learned potentials relaxed some other structures of this formula and put them higher, and DFT didn't calculate them, so one may still be lower."]}, "run_times": {"this_property": ["Choice of a supercell: 2 s on 16 vCPUs (AMD EPYC).", "r²SCAN single point (16 atoms, 525 k-points): 16 min on 4 vCPUs (AMD EPYC 7R43).", "r²SCAN single point, 29 runs: from 47 s (48 atoms, 3×3×3 k-mesh, spin-polarised) to 15 min (47 atoms, 175 k-points, spin-polarised) on 16 vCPUs (AMD EPYC), summing to 96 min.", "r²SCAN relaxation in a fixed cell, 40 runs (3×3×3 k-mesh): from 20 s (48 atoms, 4 steps) to 8.0 min (47 atoms, spin-polarised, 6 steps) on 16 vCPUs, summing to 75 min.", "Together these used 47 vCPU-hours.", "Its runs, timed or not, include those on the perfect crystal, but not any shared ones behind its elements' energies and its competing phases."]}}